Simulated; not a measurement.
{"material": "amorphous Sn₀.₈Hf₀.₂O₂ on 4H-SiC", "family": "amorphous insulators on GaN and silicon carbide", "design": {"channel": "4H-SiC", "host": "Sn", "guest": "Hf", "share": 0.2, "nitrogen": 0}, "what": "one periodic stack of amorphous Sn₀.₈Hf₀.₂O₂ and 4H-SiC(0001), with two interfaces", "formula": "Hf7Sn28C120H24O82Si120", "method": "Quenched from the melt with the learned potential PET-MAD, and partly relaxed in r²SCAN with the channel's inner planes held. The barriers use this stack's line-up, HSE06 edges for the channel, and dielectric-dependent PBE0 edges for the vibrating glass. The channel is two mirrored halves, whose backs are capped with hydrogen and face each other across a gap.", "check_against_measurements": {"summary": "Barriers for holes were compared with 18 photoemission values from three groups, mostly of simple oxides on GaN. A change of insulator within one group's values was 0.63 eV off, against 1.03 eV for predicting no change, but among the metal oxides alone it was hardly better than predicting no change. Barriers for electrons failed the same check (1.6 eV off, no better than no change), and oxynitrides, the interface's own dipole and the other properties are unchecked.", "properties": {"barrier for holes": {"bar": "missed, with an error in a change of 0.63 eV, where 0.5 was allowed and predicting no change gives 1.03", "least_change_taken_as_resolved": "0.65 eV"}}, "failed": {"barrier for electrons": "an error in a change of 1.63 eV, against a bar of 0.50 and 1.60 for predicting no change"}}, "known_limit": "Against 12 measured cases on GaN and SiC, ten of this method's conduction edges were within about 0.8 eV, as often high as low. MgO's was about 3 eV too low, and that of an oxide of Al and Ti 1.5 eV too high. So a change in the barrier for electrons between insulators was no better than predicting none.", "caveats": ["By our own rule, a cell is partly crystallised if its cations' strongest Bragg peak is over half a perfect crystal's. Glassy ones have 0.15 to 0.4 of it, and some lie between.", "The hybrid's gaps of these glasses can miss those of real films by about 2 eV either way. Silica's is 9.9 eV against a measured 8.9 (Afanas'ev and Stesmans, 2000), and MgO's barriers on GaN are 2.3 eV for holes and 0.1 for electrons, against a measured 1.2 and 2.8 (Supardan and colleagues, 2019)."], "quench_ps": 13.8, "partly_crystallised": false, "strongest_bragg_peak_of_the_cations": 0.466, "barriers_ev": {"electrons": -1.798, "holes": 2.261}, "r2scan_gap_at_one_k_point_ev": 1.096, "largest_force_left_ev_angstrom": 0.11, "structure_from_learned_potential": {"lattice_angstrom": [[9.228, 5.328, 0.0], [-9.228, 5.328, 0.0], [0.0, 0.0, 45.551]], "sites_fractional": [["Si", 0.997, 0.4998, 0.6019], ["Si", 0.1639, 0.8366, 0.602], ["Si", 0.996, 0.0009, 0.6015], ["Si", 0.166, 0.3333, 0.6012], ["Si", 0.3287, 0.6627, 0.6037], ["Si", 0.3356, 0.1707, 0.6018], ["Si", 0.5006, 0.5007, 0.6023], ["Si", 0.6631, 0.8352, 0.6024], ["Si", 0.4967, 0.9994, 0.6029], ["Si", 0.6665, 0.3348, 0.6035], ["Si", 0.8329, 0.6698, 0.603], ["Si", 0.8334, 0.1677, 0.5999], ["C", 0.1646, 0.6682, 0.5889], ["C", 0.3321, 0.0015, 0.5881], ["C", 0.166, 0.1659, 0.5881], ["C", 0.3335, 0.5005, 0.5879], ["C", 0.4951, 0.8318, 0.5888], ["C", 0.5019, 0.335, 0.5881], ["C", 0.6661, 0.6691, 0.5886], ["C", 0.8308, 0.0004, 0.5872], ["C", 0.6647, 0.1675, 0.5886], ["C", 0.8306, 0.5008, 0.5886], ["C", 0.9984, 0.8351, 0.5878], ["C", 0.9993, 0.3347, 0.587], ["Si", 0.1664, 0.667, 0.5471], ["Si", 0.333, 0.0001, 0.5467], ["Si", 0.1667, 0.1663, 0.5466], ["Si", 0.3337, 0.5005, 0.5468], ["Si", 0.4987, 0.8326, 0.5471], ["Si", 0.5007, 0.3337, 0.5467], ["Si", 0.6665, 0.6671, 0.547], ["Si", 0.8327, 0.9997, 0.5462], ["Si", 0.666, 0.167, 0.5468], ["Si", 0.8324, 0.5, 0.547], ["Si", 0.9996, 0.8334, 0.5466], ["Si", 1.0, 0.3338, 0.5462], ["C", 0.1667, 0.5, 0.5326], ["C", 0.3333, 0.8333, 0.5326], ["C", 0.1667, 1.0, 0.5326], ["C", 0.3333, 0.3333, 0.5326], ["C", 0.5, 0.6667, 0.5326], ["C", 0.5, 0.1667, 0.5326], ["C", 0.6667, 0.5, 0.5326], ["C", 0.8333, 0.8333, 0.5326], ["C", 0.6667, 1.0, 0.5326], ["C", 0.8333, 0.3333, 0.5326], ["C", 0.0, 0.6667, 0.5326], ["C", 0.0, 0.1667, 0.5326], ["Si", 0.1667, 0.5, 0.4911], ["Si", 0.3333, 0.8333, 0.4911], ["Si", 0.1667, 1.0, 0.4911], ["Si", 0.3333, 0.3333, 0.4911], ["Si", 0.5, 0.6667, 0.4911], ["Si", 0.5, 0.1667, 0.4911], ["Si", 0.6667, 0.5, 0.4911], ["Si", 0.8333, 0.8333, 0.4911], ["Si", 0.6667, 1.0, 0.4911], ["Si", 0.8333, 0.3333, 0.4911], ["Si", 0.0, 0.6667, 0.4911], ["Si", 0.0, 0.1667, 0.4911], ["C", 0.1667, 0.6667, 0.4772], ["C", 0.3333, 0.0, 0.4772], ["C", 0.1667, 0.1667, 0.4772], ["C", 0.3333, 0.5, 0.4772], ["C", 0.5, 0.8333, 0.4772], ["C", 0.5, 0.3333, 0.4772], ["C", 0.6667, 0.6667, 0.4772], ["C", 0.8333, 0.0, 0.4772], ["C", 0.6667, 0.1667, 0.4772], ["C", 0.8333, 0.5, 0.4772], ["C", 0.0, 0.8333, 0.4772], ["C", 0.0, 0.3333, 0.4772], ["Si", 0.1667, 0.6667, 0.4358], ["Si", 0.3333, 0.0, 0.4358], ["Si", 0.1667, 0.1667, 0.4358], ["Si", 0.3333, 0.5, 0.4358], ["Si", 0.5, 0.8333, 0.4358], ["Si", 0.5, 0.3333, 0.4358], ["Si", 0.6667, 0.6667, 0.4358], ["Si", 0.8333, 0.0, 0.4358], ["Si", 0.6667, 0.1667, 0.4358], ["Si", 0.8333, 0.5, 0.4358], ["Si", 0.0, 0.8333, 0.4358], ["Si", 0.0, 0.3333, 0.4358], ["C", 1.0, 0.5, 0.4221], ["C", 0.1667, 0.8333, 0.4221], ["C", 0.0, 0.0, 0.4221], ["C", 0.1667, 0.3333, 0.4221], ["C", 0.3333, 0.6667, 0.4221], ["C", 0.3333, 0.1667, 0.4221], ["C", 0.5, 0.5, 0.4221], ["C", 0.6667, 0.8333, 0.4221], ["C", 0.5, 1.0, 0.4221], ["C", 0.6667, 0.3333, 0.4221], ["C", 0.8333, 0.6667, 0.4221], ["C", 0.8333, 0.1667, 0.4221], ["Si", 1.0, 0.5, 0.3805], ["Si", 0.1667, 0.8333, 0.3805], ["Si", 0.0, 0.0, 0.3805], ["Si", 0.1667, 0.3333, 0.3805], ["Si", 0.3333, 0.6667, 0.3805], ["Si", 0.3333, 0.1667, 0.3805], ["Si", 0.5, 0.5, 0.3805], ["Si", 0.6667, 0.8333, 0.3805], ["Si", 0.5, 1.0, 0.3805], ["Si", 0.6667, 0.3333, 0.3805], ["Si", 0.8333, 0.6667, 0.3805], ["Si", 0.8333, 0.1667, 0.3805], ["C", 0.1667, 0.6667, 0.3667], ["C", 0.3333, 0.0, 0.3667], ["C", 0.1667, 0.1667, 0.3667], ["C", 0.3333, 0.5, 0.3667], ["C", 0.5, 0.8333, 0.3667], ["C", 0.5, 0.3333, 0.3667], ["C", 0.6667, 0.6667, 0.3667], ["C", 0.8333, 0.0, 0.3667], ["C", 0.6667, 0.1667, 0.3667], ["C", 0.8333, 0.5, 0.3667], ["C", 0.0, 0.8333, 0.3667], ["C", 0.0, 0.3333, 0.3667], ["H", 0.1667, 0.6667, 0.3432], ["H", 0.3333, 0.0, 0.3432], ["H", 0.1667, 0.1667, 0.3432], ["H", 0.3333, 0.5, 0.3432], ["H", 0.5, 0.8333, 0.3432], ["H", 0.5, 0.3333, 0.3432], ["H", 0.6667, 0.6667, 0.3432], ["H", 0.8333, 0.0, 0.3432], ["H", 0.6667, 0.1667, 0.3432], ["H", 0.8333, 0.5, 0.3432], ["H", 0.0, 0.8333, 0.3432], ["H", 0.0, 0.3333, 0.3432], ["Si", 0.0021, 0.503, 0.0009], ["Si", 0.1682, 0.8366, 0.9996], ["Si", 0.9988, 0.0044, 0.0007], ["Si", 0.1695, 0.3391, 0.0006], ["Si", 0.3333, 0.6696, 0.9991], ["Si", 0.3305, 0.1679, 0.0002], ["Si", 0.4987, 0.5066, 0.9982], ["Si", 0.667, 0.8359, 0.9994], ["Si", 0.5, 0.0071, 0.9999], ["Si", 0.6705, 0.3405, 0.9998], ["Si", 0.8335, 0.6677, 0.9991], ["Si", 0.8299, 0.1674, 0.0001], ["C", 0.1681, 0.6705, 0.014], ["C", 0.3334, 0.0034, 0.0141], ["C", 0.1662, 0.1699, 0.0142], ["C", 0.3339, 0.5045, 0.0143], ["C", 0.5004, 0.8386, 0.0128], ["C", 0.4998, 0.337, 0.0121], ["C", 0.6674, 0.6692, 0.0131], ["C", 0.8323, 0.0026, 0.0141], ["C", 0.6663, 0.1714, 0.0139], ["C", 0.8348, 0.5037, 0.0143], ["C", 1.0, 0.8366, 0.0129], ["C", 0.9991, 0.3335, 0.0136], ["Si", 0.1672, 0.6674, 0.0551], ["Si", 0.3334, 0.0004, 0.0553], ["Si", 0.1666, 0.1672, 0.0554], ["Si", 0.3337, 0.5011, 0.0551], ["Si", 0.4999, 0.8341, 0.0546], ["Si", 0.5, 0.3343, 0.0545], ["Si", 0.6666, 0.6669, 0.0546], ["Si", 0.833, 0.0003, 0.0553], ["Si", 0.6666, 0.1675, 0.0553], ["Si", 0.8334, 0.5007, 0.0553], ["Si", 0.9997, 0.8336, 0.0548], ["Si", 0.9998, 0.3331, 0.0551], ["C", 0.1667, 0.5, 0.069], ["C", 0.3333, 0.8333, 0.069], ["C", 0.1667, 1.0, 0.069], ["C", 0.3333, 0.3333, 0.069], ["C", 0.5, 0.6667, 0.069], ["C", 0.5, 0.1667, 0.069], ["C", 0.6667, 0.5, 0.069], ["C", 0.8333, 0.8333, 0.069], ["C", 0.6667, 1.0, 0.069], ["C", 0.8333, 0.3333, 0.069], ["C", 0.0, 0.6667, 0.069], ["C", 0.0, 0.1667, 0.069], ["Si", 0.1667, 0.5, 0.1106], ["Si", 0.3333, 0.8333, 0.1106], ["Si", 0.1667, 1.0, 0.1106], ["Si", 0.3333, 0.3333, 0.1106], ["Si", 0.5, 0.6667, 0.1106], ["Si", 0.5, 0.1667, 0.1106], ["Si", 0.6667, 0.5, 0.1106], ["Si", 0.8333, 0.8333, 0.1106], ["Si", 0.6667, 1.0, 0.1106], ["Si", 0.8333, 0.3333, 0.1106], ["Si", 0.0, 0.6667, 0.1106], ["Si", 0.0, 0.1667, 0.1106], ["C", 0.1667, 0.6667, 0.1244], ["C", 0.3333, 0.0, 0.1244], ["C", 0.1667, 0.1667, 0.1244], ["C", 0.3333, 0.5, 0.1244], ["C", 0.5, 0.8333, 0.1244], ["C", 0.5, 0.3333, 0.1244], ["C", 0.6667, 0.6667, 0.1244], ["C", 0.8333, 0.0, 0.1244], ["C", 0.6667, 0.1667, 0.1244], ["C", 0.8333, 0.5, 0.1244], ["C", 0.0, 0.8333, 0.1244], ["C", 0.0, 0.3333, 0.1244], ["Si", 0.1667, 0.6667, 0.1658], ["Si", 0.3333, 0.0, 0.1658], ["Si", 0.1667, 0.1667, 0.1658], ["Si", 0.3333, 0.5, 0.1658], ["Si", 0.5, 0.8333, 0.1658], ["Si", 0.5, 0.3333, 0.1658], ["Si", 0.6667, 0.6667, 0.1658], ["Si", 0.8333, 0.0, 0.1658], ["Si", 0.6667, 0.1667, 0.1658], ["Si", 0.8333, 0.5, 0.1658], ["Si", 0.0, 0.8333, 0.1658], ["Si", 0.0, 0.3333, 0.1658], ["C", 1.0, 0.5, 0.1795], ["C", 0.1667, 0.8333, 0.1795], ["C", 0.0, 0.0, 0.1795], ["C", 0.1667, 0.3333, 0.1795], ["C", 0.3333, 0.6667, 0.1795], ["C", 0.3333, 0.1667, 0.1795], ["C", 0.5, 0.5, 0.1795], ["C", 0.6667, 0.8333, 0.1795], ["C", 0.5, 1.0, 0.1795], ["C", 0.6667, 0.3333, 0.1795], ["C", 0.8333, 0.6667, 0.1795], ["C", 0.8333, 0.1667, 0.1795], ["Si", 1.0, 0.5, 0.2211], ["Si", 0.1667, 0.8333, 0.2211], ["Si", 0.0, 0.0, 0.2211], ["Si", 0.1667, 0.3333, 0.2211], ["Si", 0.3333, 0.6667, 0.2211], ["Si", 0.3333, 0.1667, 0.2211], ["Si", 0.5, 0.5, 0.2211], ["Si", 0.6667, 0.8333, 0.2211], ["Si", 0.5, 1.0, 0.2211], ["Si", 0.6667, 0.3333, 0.2211], ["Si", 0.8333, 0.6667, 0.2211], ["Si", 0.8333, 0.1667, 0.2211], ["C", 0.1667, 0.6667, 0.2349], ["C", 0.3333, 0.0, 0.2349], ["C", 0.1667, 0.1667, 0.2349], ["C", 0.3333, 0.5, 0.2349], ["C", 0.5, 0.8333, 0.2349], ["C", 0.5, 0.3333, 0.2349], ["C", 0.6667, 0.6667, 0.2349], ["C", 0.8333, 0.0, 0.2349], ["C", 0.6667, 0.1667, 0.2349], ["C", 0.8333, 0.5, 0.2349], ["C", 0.0, 0.8333, 0.2349], ["C", 0.0, 0.3333, 0.2349], ["H", 0.1667, 0.6667, 0.2584], ["H", 0.3333, 0.0, 0.2584], ["H", 0.1667, 0.1667, 0.2584], ["H", 0.3333, 0.5, 0.2584], ["H", 0.5, 0.8333, 0.2584], ["H", 0.5, 0.3333, 0.2584], ["H", 0.6667, 0.6667, 0.2584], ["H", 0.8333, 0.0, 0.2584], ["H", 0.6667, 0.1667, 0.2584], ["H", 0.8333, 0.5, 0.2584], ["H", 0.0, 0.8333, 0.2584], ["H", 0.0, 0.3333, 0.2584], ["O", 0.3151, 0.6471, 0.6392], ["Sn", 0.4903, 0.3622, 0.6692], ["O", 0.3504, 0.8614, 0.9099], ["O", 0.091, 0.547, 0.804], ["O", 0.3004, 0.1479, 0.8543], ["O", 0.9787, 0.1704, 0.9189], ["O", 0.2934, 0.4763, 0.8282], ["O", 0.9828, 0.6849, 0.6925], ["O", 0.1609, 0.01, 0.6839], ["O", 0.8061, 0.1497, 0.964], ["O", 0.5063, 0.0387, 0.8593], ["O", 0.83, 0.1832, 0.8614], ["O", 0.0127, 0.1806, 0.8086], ["Sn", 0.814, 0.9791, 0.9361], ["O", 0.5285, 0.6832, 0.7442], ["Sn", 0.8285, 0.9889, 0.8294], ["O", 0.8295, 0.8642, 0.795], ["O", 0.6611, 0.8475, 0.6378], ["Sn", 0.301, 0.6195, 0.7944], ["O", 0.6253, 0.0122, 0.7466], ["O", 0.67, 0.0242, 0.9142], ["Sn", 0.3613, 0.5447, 0.9349], ["O", 0.0741, 0.0635, 0.7496], ["O", 0.6712, 0.3348, 0.6408], ["Sn", 0.8438, 0.3288, 0.6642], ["Sn", 0.3185, 0.9807, 0.8321], ["Sn", 0.3404, 0.0076, 0.6637], ["O", 0.3325, 0.3479, 0.919], ["O", 0.844, 0.6795, 0.6383], ["O", 0.0268, 0.5093, 0.8658], ["O", 0.3587, 0.7234, 0.8596], ["Sn", 0.9938, 0.3234, 0.8881], ["Hf", 0.0109, 0.8561, 0.7741], ["O", 0.4363, 0.181, 0.6929], ["Hf", 0.1108, 0.2463, 0.7687], ["O", 0.159, 0.9468, 0.8044], ["O", 0.8137, 0.394, 0.8192], ["Sn", 0.4413, 0.941, 0.7661], ["O", 0.8547, 0.8589, 0.9101], ["Sn", 0.2069, 0.4764, 0.6661], ["O", 0.183, 0.3447, 0.9647], ["Sn", 0.4769, 0.617, 0.8518], ["O", 0.8379, 0.6606, 0.9633], ["Sn", 0.8035, 0.5645, 0.7176], ["O", 0.9736, 0.5593, 0.7397], ["O", 0.7562, 0.1259, 0.6898], ["O", 0.3344, 0.6696, 0.9637], ["Sn", 0.3178, 0.9922, 0.9366], ["O", 0.9921, 0.0044, 0.853], ["Sn", 0.6569, 0.6916, 0.7758], ["O", 0.8644, 0.6817, 0.8582], ["Sn", 0.5267, 0.8859, 0.8841], ["O", 0.5071, 0.4971, 0.6378], ["O", 0.2782, 0.249, 0.7962], ["Sn", 0.982, 0.8369, 0.6656], ["O", 0.1768, 0.8426, 0.9641], ["O", 0.6911, 0.3518, 0.9635], ["O", 0.8356, 0.3621, 0.9137], ["O", 0.6995, 0.3311, 0.7592], ["Hf", 0.1726, 0.7077, 0.7187], ["O", 0.6555, 0.8401, 0.8572], ["O", 0.4954, 0.1637, 0.8104], ["O", 0.3547, 0.18, 0.6379], ["Sn", 0.3872, 0.5042, 0.7251], ["Sn", 0.966, 0.6047, 0.8346], ["O", 0.4023, 0.0963, 0.7532], ["Hf", 0.1912, 0.6777, 0.8885], ["O", 0.0073, 0.4996, 0.9656], ["O", 0.2997, 0.7359, 0.7559], ["O", 0.1619, 0.3243, 0.6362], ["O", 0.4911, 0.1787, 0.9143], ["Sn", 0.4106, 0.2787, 0.8877], ["O", 0.6716, 0.8402, 0.964], ["Sn", 0.9066, 0.4529, 0.7775], ["O", 0.9924, 0.4884, 0.6375], ["Sn", 0.1562, 0.1806, 0.9378], ["O", 0.1429, 0.8661, 0.7411], ["O", 0.7063, 0.0541, 0.8088], ["O", 0.3144, 0.876, 0.6966], ["O", 0.5147, 0.4559, 0.8639], ["O", 0.2466, 0.4623, 0.7624], ["Hf", 0.6831, 0.1864, 0.8328], ["O", 0.4991, 0.0345, 0.9633], ["O", 0.4936, 0.5169, 0.963], ["O", 0.9767, 0.9943, 0.6375], ["Hf", 0.9875, 0.8557, 0.8817], ["O", 0.0195, 0.372, 0.687], ["Sn", 0.8022, 0.9973, 0.6643], ["O", 0.3282, 0.3955, 0.6864], ["O", 0.8351, 0.1669, 0.6364], ["O", 0.3072, 0.1503, 0.9641], ["O", 0.9283, 0.6546, 0.7942], ["O", 0.1573, 0.2986, 0.8738], ["Sn", 0.672, 0.1928, 0.9364], ["O", 0.3372, 0.2955, 0.7414], ["O", 0.2744, 0.5936, 0.7048], ["O", 0.5866, 0.4891, 0.786], ["Sn", 0.248, 0.0797, 0.7238], ["O", 0.6033, 0.5062, 0.7026], ["O", 0.9317, 0.2822, 0.7575], ["Sn", 0.9017, 0.5516, 0.9381], ["O", 0.5158, 0.6976, 0.8067], ["O", 0.1618, 0.8556, 0.6383], ["Hf", 0.471, 0.2862, 0.7782], ["O", 0.1573, 0.8142, 0.8575], ["O", 0.0294, 0.7031, 0.9098], ["Sn", 0.1882, 0.2452, 0.8351], ["O", 0.3739, 0.8572, 0.8061], ["O", 0.8531, 0.8838, 0.6899], ["O", 0.1852, 0.0385, 0.9115], ["O", 0.1691, 0.5058, 0.9122], ["O", 0.9954, 0.0209, 0.9643], ["O", 0.4848, 0.6782, 0.902], ["Sn", 0.7511, 0.2082, 0.7306], ["O", 0.4901, 0.0017, 0.6385], ["O", 0.8181, 0.7108, 0.7477], ["O", 0.7591, 0.3635, 0.7014]]}, "structure_after_r2scan": {"lattice_angstrom": [[9.228, 5.328, 0.0], [-9.228, 5.328, 0.0], [0.0, 0.0, 45.551]], "sites_fractional": [["Si", 0.9931, 0.4964, 0.6014], ["Si", 0.1621, 0.832, 0.6008], ["Si", 0.9963, 0.9978, 0.6015], ["Si", 0.1611, 0.332, 0.6017], ["Si", 0.3299, 0.6647, 0.6019], ["Si", 0.3333, 0.166, 0.6018], ["Si", 0.4948, 0.4978, 0.602], ["Si", 0.6623, 0.8334, 0.6023], ["Si", 0.4973, 0.9978, 0.6019], ["Si", 0.663, 0.3347, 0.6032], ["Si", 0.8315, 0.6662, 0.6024], ["Si", 0.8313, 0.1657, 0.6005], ["C", 0.1626, 0.6649, 0.5885], ["C", 0.3307, 0.9986, 0.5879], ["C", 0.1648, 0.1657, 0.589], ["C", 0.3295, 0.4979, 0.5879], ["C", 0.4966, 0.8317, 0.5879], ["C", 0.4977, 0.3332, 0.5882], ["C", 0.663, 0.6655, 0.5892], ["C", 0.8306, 0.9989, 0.5878], ["C", 0.6644, 0.1673, 0.5889], ["C", 0.8287, 0.499, 0.588], ["C", 0.997, 0.8327, 0.5876], ["C", 0.9964, 0.3317, 0.5873], ["Si", 0.1658, 0.6663, 0.5467], ["Si", 0.3329, 0.9996, 0.5464], ["Si", 0.1665, 0.1664, 0.5468], ["Si", 0.3328, 0.4996, 0.5465], ["Si", 0.4994, 0.8329, 0.5466], ["Si", 0.4999, 0.3335, 0.5466], ["Si", 0.6658, 0.6662, 0.547], ["Si", 0.8328, 0.9997, 0.5464], ["Si", 0.6664, 0.1672, 0.5468], ["Si", 0.8321, 0.4996, 0.5467], ["Si", 0.9994, 0.8331, 0.5463], ["Si", 0.9994, 0.3331, 0.5462], ["C", 0.1667, 0.5, 0.5326], ["C", 0.3333, 0.8333, 0.5326], ["C", 0.1667, 1.0, 0.5326], ["C", 0.3333, 0.3333, 0.5326], ["C", 0.5, 0.6667, 0.5326], ["C", 0.5, 0.1667, 0.5326], ["C", 0.6667, 0.5, 0.5326], ["C", 0.8333, 0.8333, 0.5326], ["C", 0.6667, 1.0, 0.5326], ["C", 0.8333, 0.3333, 0.5326], ["C", 0.0, 0.6667, 0.5326], ["C", 0.0, 0.1667, 0.5326], ["Si", 0.1667, 0.5, 0.4911], ["Si", 0.3333, 0.8333, 0.4911], ["Si", 0.1667, 1.0, 0.4911], ["Si", 0.3333, 0.3333, 0.4911], ["Si", 0.5, 0.6667, 0.4911], ["Si", 0.5, 0.1667, 0.4911], ["Si", 0.6667, 0.5, 0.4911], ["Si", 0.8333, 0.8333, 0.4911], ["Si", 0.6667, 1.0, 0.4911], ["Si", 0.8333, 0.3333, 0.4911], ["Si", 0.0, 0.6667, 0.4911], ["Si", 0.0, 0.1667, 0.4911], ["C", 0.1667, 0.6667, 0.4772], ["C", 0.3333, 0.0, 0.4772], ["C", 0.1667, 0.1667, 0.4772], ["C", 0.3333, 0.5, 0.4772], ["C", 0.5, 0.8333, 0.4772], ["C", 0.5, 0.3333, 0.4772], ["C", 0.6667, 0.6667, 0.4772], ["C", 0.8333, 0.0, 0.4772], ["C", 0.6667, 0.1667, 0.4772], ["C", 0.8333, 0.5, 0.4772], ["C", 0.0, 0.8333, 0.4772], ["C", 0.0, 0.3333, 0.4772], ["Si", 0.1667, 0.6667, 0.4358], ["Si", 0.3333, 0.0, 0.4358], ["Si", 0.1667, 0.1667, 0.4358], ["Si", 0.3333, 0.5, 0.4358], ["Si", 0.5, 0.8333, 0.4358], ["Si", 0.5, 0.3333, 0.4358], ["Si", 0.6667, 0.6667, 0.4358], ["Si", 0.8333, 0.0, 0.4358], ["Si", 0.6667, 0.1667, 0.4358], ["Si", 0.8333, 0.5, 0.4358], ["Si", 0.0, 0.8333, 0.4358], ["Si", 0.0, 0.3333, 0.4358], ["C", 1.0, 0.5, 0.4221], ["C", 0.1667, 0.8333, 0.4221], ["C", 0.0, 0.0, 0.4221], ["C", 0.1667, 0.3333, 0.4221], ["C", 0.3333, 0.6667, 0.4221], ["C", 0.3333, 0.1667, 0.4221], ["C", 0.5, 0.5, 0.4221], ["C", 0.6667, 0.8333, 0.4221], ["C", 0.5, 1.0, 0.4221], ["C", 0.6667, 0.3333, 0.4221], ["C", 0.8333, 0.6667, 0.4221], ["C", 0.8333, 0.1667, 0.4221], ["Si", 1.0, 0.5, 0.3805], ["Si", 0.1667, 0.8333, 0.3805], ["Si", 0.0, 0.0, 0.3805], ["Si", 0.1667, 0.3333, 0.3805], ["Si", 0.3333, 0.6667, 0.3805], ["Si", 0.3333, 0.1667, 0.3805], ["Si", 0.5, 0.5, 0.3805], ["Si", 0.6667, 0.8333, 0.3805], ["Si", 0.5, 1.0, 0.3805], ["Si", 0.6667, 0.3333, 0.3805], ["Si", 0.8333, 0.6667, 0.3805], ["Si", 0.8333, 0.1667, 0.3805], ["C", 0.1667, 0.6667, 0.3667], ["C", 0.3333, 0.0, 0.3667], ["C", 0.1667, 0.1667, 0.3667], ["C", 0.3333, 0.5, 0.3667], ["C", 0.5, 0.8333, 0.3667], ["C", 0.5, 0.3333, 0.3667], ["C", 0.6667, 0.6667, 0.3667], ["C", 0.8333, 0.0, 0.3667], ["C", 0.6667, 0.1667, 0.3667], ["C", 0.8333, 0.5, 0.3667], ["C", 0.0, 0.8333, 0.3667], ["C", 0.0, 0.3333, 0.3667], ["H", 0.1667, 0.6667, 0.3432], ["H", 0.3333, 0.0, 0.3432], ["H", 0.1667, 0.1667, 0.3432], ["H", 0.3333, 0.5, 0.3432], ["H", 0.5, 0.8333, 0.3432], ["H", 0.5, 0.3333, 0.3432], ["H", 0.6667, 0.6667, 0.3432], ["H", 0.8333, 0.0, 0.3432], ["H", 0.6667, 0.1667, 0.3432], ["H", 0.8333, 0.5, 0.3432], ["H", 0.0, 0.8333, 0.3432], ["H", 0.0, 0.3333, 0.3432], ["Si", 0.0057, 0.5007, 0.0008], ["Si", 0.1708, 0.8335, 0.9995], ["Si", 0.0014, 0.0007, 0.001], ["Si", 0.1722, 0.3363, 0.0006], ["Si", 0.3357, 0.6666, 0.9991], ["Si", 0.3337, 0.1645, 0.0005], ["Si", 0.5021, 0.503, 0.9989], ["Si", 0.6698, 0.8327, 0.9994], ["Si", 0.5031, 0.0035, 0.0001], ["Si", 0.6733, 0.3372, 0.9996], ["Si", 0.8361, 0.6647, 0.9988], ["Si", 0.8333, 0.1645, 0.0], ["C", 0.1705, 0.6682, 0.0138], ["C", 0.3361, 0.0002, 0.0139], ["C", 0.1689, 0.1672, 0.0139], ["C", 0.3363, 0.5019, 0.0142], ["C", 0.5029, 0.8356, 0.0126], ["C", 0.5027, 0.3338, 0.0121], ["C", 0.6703, 0.6667, 0.0131], ["C", 0.8349, 0.9999, 0.014], ["C", 0.6693, 0.1688, 0.0135], ["C", 0.8373, 0.501, 0.0139], ["C", 0.0024, 0.8335, 0.0127], ["C", 0.0018, 0.3312, 0.0133], ["Si", 0.1676, 0.6671, 0.0551], ["Si", 0.3338, 0.9997, 0.0553], ["Si", 0.167, 0.1668, 0.0554], ["Si", 0.3339, 0.5006, 0.0552], ["Si", 0.5002, 0.8335, 0.0547], ["Si", 0.5006, 0.3336, 0.0546], ["Si", 0.6674, 0.6666, 0.0548], ["Si", 0.8334, 0.9998, 0.0553], ["Si", 0.667, 0.1671, 0.0552], ["Si", 0.8337, 0.5003, 0.0552], ["Si", 0.0, 0.8328, 0.0548], ["Si", 0.0002, 0.3327, 0.0551], ["C", 0.1667, 0.5, 0.069], ["C", 0.3333, 0.8333, 0.069], ["C", 0.1667, 1.0, 0.069], ["C", 0.3333, 0.3333, 0.069], ["C", 0.5, 0.6667, 0.069], ["C", 0.5, 0.1667, 0.069], ["C", 0.6667, 0.5, 0.069], ["C", 0.8333, 0.8333, 0.069], ["C", 0.6667, 1.0, 0.069], ["C", 0.8333, 0.3333, 0.069], ["C", 0.0, 0.6667, 0.069], ["C", 0.0, 0.1667, 0.069], ["Si", 0.1667, 0.5, 0.1106], ["Si", 0.3333, 0.8333, 0.1106], ["Si", 0.1667, 1.0, 0.1106], ["Si", 0.3333, 0.3333, 0.1106], ["Si", 0.5, 0.6667, 0.1106], ["Si", 0.5, 0.1667, 0.1106], ["Si", 0.6667, 0.5, 0.1106], ["Si", 0.8333, 0.8333, 0.1106], ["Si", 0.6667, 1.0, 0.1106], ["Si", 0.8333, 0.3333, 0.1106], ["Si", 0.0, 0.6667, 0.1106], ["Si", 0.0, 0.1667, 0.1106], ["C", 0.1667, 0.6667, 0.1244], ["C", 0.3333, 0.0, 0.1244], ["C", 0.1667, 0.1667, 0.1244], ["C", 0.3333, 0.5, 0.1244], ["C", 0.5, 0.8333, 0.1244], ["C", 0.5, 0.3333, 0.1244], ["C", 0.6667, 0.6667, 0.1244], ["C", 0.8333, 0.0, 0.1244], ["C", 0.6667, 0.1667, 0.1244], ["C", 0.8333, 0.5, 0.1244], ["C", 0.0, 0.8333, 0.1244], ["C", 0.0, 0.3333, 0.1244], ["Si", 0.1667, 0.6667, 0.1658], ["Si", 0.3333, 0.0, 0.1658], ["Si", 0.1667, 0.1667, 0.1658], ["Si", 0.3333, 0.5, 0.1658], ["Si", 0.5, 0.8333, 0.1658], ["Si", 0.5, 0.3333, 0.1658], ["Si", 0.6667, 0.6667, 0.1658], ["Si", 0.8333, 0.0, 0.1658], ["Si", 0.6667, 0.1667, 0.1658], ["Si", 0.8333, 0.5, 0.1658], ["Si", 0.0, 0.8333, 0.1658], ["Si", 0.0, 0.3333, 0.1658], ["C", 1.0, 0.5, 0.1795], ["C", 0.1667, 0.8333, 0.1795], ["C", 0.0, 0.0, 0.1795], ["C", 0.1667, 0.3333, 0.1795], ["C", 0.3333, 0.6667, 0.1795], ["C", 0.3333, 0.1667, 0.1795], ["C", 0.5, 0.5, 0.1795], ["C", 0.6667, 0.8333, 0.1795], ["C", 0.5, 1.0, 0.1795], ["C", 0.6667, 0.3333, 0.1795], ["C", 0.8333, 0.6667, 0.1795], ["C", 0.8333, 0.1667, 0.1795], ["Si", 1.0, 0.5, 0.2211], ["Si", 0.1667, 0.8333, 0.2211], ["Si", 0.0, 0.0, 0.2211], ["Si", 0.1667, 0.3333, 0.2211], ["Si", 0.3333, 0.6667, 0.2211], ["Si", 0.3333, 0.1667, 0.2211], ["Si", 0.5, 0.5, 0.2211], ["Si", 0.6667, 0.8333, 0.2211], ["Si", 0.5, 1.0, 0.2211], ["Si", 0.6667, 0.3333, 0.2211], ["Si", 0.8333, 0.6667, 0.2211], ["Si", 0.8333, 0.1667, 0.2211], ["C", 0.1667, 0.6667, 0.2349], ["C", 0.3333, 0.0, 0.2349], ["C", 0.1667, 0.1667, 0.2349], ["C", 0.3333, 0.5, 0.2349], ["C", 0.5, 0.8333, 0.2349], ["C", 0.5, 0.3333, 0.2349], ["C", 0.6667, 0.6667, 0.2349], ["C", 0.8333, 0.0, 0.2349], ["C", 0.6667, 0.1667, 0.2349], ["C", 0.8333, 0.5, 0.2349], ["C", 0.0, 0.8333, 0.2349], ["C", 0.0, 0.3333, 0.2349], ["H", 0.1667, 0.6667, 0.2584], ["H", 0.3333, 0.0, 0.2584], ["H", 0.1667, 0.1667, 0.2584], ["H", 0.3333, 0.5, 0.2584], ["H", 0.5, 0.8333, 0.2584], ["H", 0.5, 0.3333, 0.2584], ["H", 0.6667, 0.6667, 0.2584], ["H", 0.8333, 0.0, 0.2584], ["H", 0.6667, 0.1667, 0.2584], ["H", 0.8333, 0.5, 0.2584], ["H", 0.0, 0.8333, 0.2584], ["H", 0.0, 0.3333, 0.2584], ["O", 0.3287, 0.6585, 0.6375], ["Sn", 0.5056, 0.3365, 0.6664], ["O", 0.3582, 0.8524, 0.9091], ["O", 0.1159, 0.5274, 0.803], ["O", 0.3155, 0.1283, 0.8532], ["O", 0.9895, 0.1591, 0.9187], ["O", 0.3078, 0.4536, 0.8269], ["O", 0.9916, 0.6614, 0.6923], ["O", 0.166, 0.9839, 0.6853], ["O", 0.8127, 0.1439, 0.9636], ["O", 0.5206, 0.0113, 0.8577], ["O", 0.8451, 0.1756, 0.8624], ["O", 0.0288, 0.1563, 0.8071], ["Sn", 0.8226, 0.969, 0.9363], ["O", 0.5526, 0.6495, 0.7476], ["Sn", 0.8422, 0.9618, 0.8278], ["O", 0.8553, 0.8424, 0.7945], ["O", 0.6626, 0.8453, 0.638], ["Sn", 0.3245, 0.5965, 0.7916], ["O", 0.6244, 0.9911, 0.7405], ["O", 0.6796, 0.0134, 0.914], ["Sn", 0.3685, 0.5345, 0.9364], ["O", 0.0966, 0.0383, 0.7486], ["O", 0.6568, 0.3391, 0.6395], ["Sn", 0.9294, 0.3356, 0.6665], ["Sn", 0.338, 0.9558, 0.8305], ["Sn", 0.3383, 0.9831, 0.6623], ["O", 0.3403, 0.338, 0.9195], ["O", 0.8399, 0.6725, 0.6379], ["O", 0.0427, 0.4946, 0.8655], ["O", 0.3705, 0.7025, 0.86], ["Sn", 0.0096, 0.3111, 0.8884], ["Hf", 0.0405, 0.8338, 0.7717], ["O", 0.4472, 0.1521, 0.6916], ["Hf", 0.1311, 0.2229, 0.7675], ["O", 0.1807, 0.9301, 0.8029], ["O", 0.8338, 0.373, 0.8174], ["Sn", 0.4289, 0.9062, 0.7589], ["O", 0.8649, 0.851, 0.9091], ["Sn", 0.2997, 0.4952, 0.6625], ["O", 0.1888, 0.3397, 0.9644], ["Sn", 0.4866, 0.5968, 0.8511], ["O", 0.842, 0.656, 0.9627], ["Sn", 0.821, 0.5288, 0.7183], ["O", 0.006, 0.5413, 0.7388], ["O", 0.8642, 0.1443, 0.6929], ["O", 0.338, 0.6634, 0.9635], ["Sn", 0.3269, 0.9826, 0.9369], ["O", 0.0064, 0.9863, 0.8522], ["Sn", 0.6861, 0.6632, 0.7777], ["O", 0.8792, 0.6654, 0.8569], ["Sn", 0.5393, 0.8657, 0.8849], ["O", 0.4756, 0.4824, 0.6388], ["O", 0.2945, 0.2289, 0.796], ["Sn", 0.9846, 0.8112, 0.6662], ["O", 0.1807, 0.837, 0.9637], ["O", 0.6969, 0.3459, 0.9629], ["O", 0.8435, 0.3537, 0.9137], ["O", 0.7342, 0.3327, 0.7546], ["Hf", 0.1961, 0.6572, 0.7124], ["O", 0.6689, 0.8202, 0.8569], ["O", 0.5141, 0.1454, 0.8108], ["O", 0.3489, 0.1645, 0.6382], ["Sn", 0.4272, 0.4808, 0.7239], ["Sn", 0.9829, 0.5858, 0.834], ["O", 0.4333, 0.091, 0.752], ["Hf", 0.2027, 0.6656, 0.8892], ["O", 0.0146, 0.4982, 0.9654], ["O", 0.3194, 0.6961, 0.7514], ["O", 0.1485, 0.3344, 0.6378], ["O", 0.4997, 0.1666, 0.9136], ["Sn", 0.4045, 0.256, 0.8881], ["O", 0.677, 0.8341, 0.9638], ["Sn", 0.9365, 0.4345, 0.7766], ["O", 0.9788, 0.4854, 0.6369], ["Sn", 0.1653, 0.1725, 0.939], ["O", 0.1951, 0.8528, 0.7421], ["O", 0.7278, 0.0369, 0.8084], ["O", 0.3177, 0.8368, 0.6918], ["O", 0.5205, 0.4383, 0.8657], ["O", 0.2635, 0.4362, 0.7601], ["Hf", 0.7017, 0.1669, 0.8328], ["O", 0.5055, 0.0279, 0.9631], ["O", 0.501, 0.5097, 0.9636], ["O", 0.985, 0.9875, 0.638], ["Hf", 0.995, 0.8362, 0.8819], ["O", 0.1146, 0.4646, 0.687], ["Sn", 0.8203, 0.9826, 0.6632], ["O", 0.3406, 0.3546, 0.6868], ["O", 0.8391, 0.1621, 0.6377], ["O", 0.3128, 0.1425, 0.9641], ["O", 0.9544, 0.6361, 0.7934], ["O", 0.1702, 0.2786, 0.8733], ["Sn", 0.6797, 0.184, 0.9363], ["O", 0.3573, 0.2747, 0.7419], ["O", 0.3712, 0.6083, 0.7007], ["O", 0.615, 0.4635, 0.7895], ["Sn", 0.2732, 0.0648, 0.7229], ["O", 0.6176, 0.473, 0.7027], ["O", 0.9493, 0.2571, 0.757], ["Sn", 0.8995, 0.5388, 0.9387], ["O", 0.5371, 0.6731, 0.807], ["O", 0.1588, 0.8422, 0.6375], ["Hf", 0.486, 0.2645, 0.7796], ["O", 0.17, 0.792, 0.8559], ["O", 0.0355, 0.6877, 0.9095], ["Sn", 0.198, 0.2201, 0.8346], ["O", 0.387, 0.8351, 0.801], ["O", 0.8512, 0.8549, 0.689], ["O", 0.1988, 0.034, 0.9108], ["O", 0.1804, 0.4911, 0.9116], ["O", 0.0003, 0.013, 0.9642], ["O", 0.4971, 0.6694, 0.9043], ["Sn", 0.7722, 0.1877, 0.7294], ["O", 0.4948, 0.9971, 0.6376], ["O", 0.8417, 0.6829, 0.7475], ["O", 0.7942, 0.34, 0.6977]]}, "definitions": "The barrier for holes is the channel's valence edge less the insulator's, and that for electrons is the insulator's conduction edge less the channel's. By our own rule, the glass's valence edge passes over one filled level for every 20 anions, which in oxides usually puts it 0.2 to 0.7 eV under the highest, and with nitrogen can put it further. Its conduction edge passes over up to as many empty levels that are spread over fewer than ten atoms.", "run_times": ["r²SCAN and HSE06 on the channel's crystal (8 atoms): 8 s on 16 vCPUs (Intel Xeon).", "melt, quench and vibrations of the glass with PET-MAD, 6 runs (105 atoms): 2,421 to 2,535 s each on 4 vCPUs (AMD EPYC).", "r²SCAN relaxation of the glass in the DFT code, 6 runs (105 atoms): 154 to 639 s each on 16 vCPUs (AMD EPYC, Intel Xeon).", "levels of the glass in the DFT code, once with HSE06 and twice with dielectric-dependent PBE0, 6 runs (105 atoms): 308 to 719 s each on 16 vCPUs (AMD EPYC, Intel Xeon).", "melt and quench of the insulator on the channel with PET-MAD, 10 runs (285 atoms): 1,310 to 2,521 s each on 16 vCPUs (AMD EPYC).", "r²SCAN relaxation of the stack in the DFT code, 10 runs (381 atoms): 249 to 688 s each on 16 vCPUs (AMD EPYC, Intel Xeon)."]}